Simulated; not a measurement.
{"formula": "BiNbO4", "space_group": "Cmc2_1", "property": "spin–orbit splittings at the band edges", "method": {"name": "r²SCAN with spin–orbit coupling", "program": "dft", "known_error": "In our tests on 11 semiconductors with no atom heavier than tellurium, r²SCAN's split-off energies were typically 5% under the measured ones (in Carrier and Wei, arXiv:cond-mat/0403409), while its gaps are usually too narrow, and its spin splittings have had only one test against measurement (Sakano et al., arXiv:1205.3005)."}, "notes": ["The bands, and so the gap, were made self-consistent with spin–orbit coupling, with no atom moved.", "Coordinates of k are in the reciprocal axes of the conventional cell.", "The remaining notes are on the crystal's structure and ground state.", "With spin–orbit coupling a gap in r²SCAN is usually too narrow, so it needn't be nearer the real one than the gap without."], "caution": "The crystal's structure or ground state is in some doubt; see the notes after the results.", "values": {"r²SCAN_gap_without_the_coupling_eV": 2.76, "r²SCAN_gap_with_the_coupling_eV": 2.61, "valence_top_at": "near k = (0.46, 0.01, 0)", "conduction_bottom_at": "near k = (0, 0.96, 0)", "valence_spin_splitting_meV": 2, "conduction_spin_splitting_meV": 3, "conduction_spin_splitting_coefficient_α_eV_Å": 0.09}, "measured": ["Measured on BiNbO4 (phase not stated): band gap 3.5 eV.", "Measured on BiNbO4 (phase not stated): band gap 2.6 eV."], "structure": {"cell": {"a": 3.915, "b": 15.106, "c": 5.645}, "sites": [["Bi", "4a", 0, 0.1923, 0], ["Nb", "4a", 0, 0.4177, 0.0444], ["O", "4a", 0, 0.0933, 0.582], ["O", "4a", 0, 0.3009, 0.276], ["O", "4a", 0, 0.3241, 0.806], ["O", "4a", 0, 0.4805, 0.3622]], "relaxed_in": "r²SCAN", "starting_structure": "a calculated one from the Open Quantum Materials Database"}, "ground_state": {"method": "r²SCAN", "program": "dft", "energy_above_hull_meV_per_atom": 25, "magnetic_order": "none"}, "notes_on_the_results": {"notes": ["Without the coupling, neither edge is a threefold level that lies clear of the other bands, so no split-off energy is given.", "Spins at the valence edge: the band's two branches lie 2.3 meV apart. The edge is a valley away from the k-points at which time reversal makes them meet, so it has no Rashba coefficient. Of such points the band comes nearest to the edge at the zone-boundary point k = (0.5, 0.5, 0), 23 meV lower, near which its branches part by 2αk, with α of 0.08 eV Å roughly along [1 0 0] and next to nothing across it.", "Spins at the conduction edge: the band's two branches lie 3.2 meV apart. The edge lies 0.017 Å⁻¹ from the zone-boundary point k = (0, 1, 0), where time reversal makes them meet, and under 1 meV lower than the band there. Near that point they part by 2αk, with a linear coefficient α of 0.09 eV Å across [0 0 1] and next to nothing along it. The spins turn the opposite way to k as k goes round the point, in Dresselhaus's pattern. Their component along any one axis makes up at most 60% of their squared length, with each direction of k weighted by its splitting squared. But the spin–orbit field that splits the branches keeps less to one axis than the spins do, since they follow it more fully along some axes than along others. The field's share, which is the largest α² over the sum of α² along α's three principal axes, is 52%, and counts as the overall share.", "The remaining notes are on the crystal's structure and ground state.", "The crystal lies 25 meV per atom above another structure of this formula, a measured one (COD 1532718) in space group Pnna.", "Without spin–orbit coupling, a wide gap in r²SCAN of an oxide of Bi is typically within about 10% of the measured edge of absorption."]}, "run_times": {"this_property": ["r²SCAN+SOC single point with band energies (12 atoms, 48 k-points, with a search for the band edges): 3.1 min on 16 vCPUs (AMD EPYC)."]}}